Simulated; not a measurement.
{"material": "amorphous Fe₈₉Ta₁₁", "nominal_atomic_percent": {"Fe": 89.0, "Ta": 11.0}, "how_its_cells_were_made": "The learned potential PET-OMat-S 1.0 cooled 4 melts of about 100 atoms (starting temperature 1600 to 2200 K) at 13 to 120 K/ps, with its pressure corrected to DFT's, to 45% of their starting temperature, and then to 300 K in a few ps. VASP, in r²SCAN at one k-point, with collinear spin from a ferromagnetic start, then relaxed each glass's atoms and volume at 0 K. So fast a quench leaves more disorder than a real glass has, and the composition may really crystallise or unmix.", "cell": "Number 2 of 3. One cell's values scatter about the glass's.", "atoms_in_the_cell": {"Fe": 88, "Ta": 10}, "structure": {"method": "A learned potential's quench, relaxed in r²SCAN by VASP.", "cubic_cell_side_angstrom": 10.726, "positions_angstrom": {"Fe": [[10.2, 4.35, 9.94], [1.79, 3.62, 5.72], [0.8, 9.63, 1.83], [5.24, 7.94, 8.63], [0.49, 10.3, 10.16], [8.6, 10.03, 6.75], [7.27, 1.77, 2.03], [3.4, 7.12, 4.02], [6.5, 10.41, 8.0], [8.07, 8.75, 4.74], [10.44, 5.36, 5.74], [5.57, 5.57, 3.61], [1.87, 5.77, 10.35], [10.59, 2.02, 9.95], [5.17, 1.6, 6.81], [6.68, 8.27, 6.69], [7.44, 1.5, 6.45], [1.86, 3.18, 3.04], [3.42, 5.59, 8.49], [6.69, 1.97, 8.87], [2.76, 1.69, 7.13], [8.33, 2.43, 10.66], [9.89, 7.33, 4.29], [6.7, 3.98, 7.35], [0.83, 7.87, 10.68], [8.56, 3.51, 5.6], [1.08, 7.67, 5.78], [5.95, 5.13, 1.18], [10.7, 8.84, 8.29], [3.89, 4.29, 10.62], [5.22, 7.39, 2.07], [4.2, 6.83, 10.55], [3.7, 2.38, 4.88], [3.92, 8.5, 5.89], [2.47, 5.85, 6.22], [9.55, 5.17, 3.38], [5.94, 3.6, 5.09], [4.43, 9.44, 3.23], [1.88, 9.87, 6.83], [4.85, 3.2, 2.67], [9.37, 9.24, 2.75], [5.85, 7.86, 4.4], [5.73, 1.28, 4.0], [3.62, 4.64, 4.46], [4.12, 10.1, 7.78], [1.98, 9.35, 4.15], [5.04, 9.12, 0.45], [1.29, 5.42, 4.0], [3.75, 0.07, 5.39], [0.34, 0.7, 7.81], [9.4, 6.71, 9.61], [7.72, 4.54, 9.63], [0.14, 0.74, 3.35], [0.09, 3.27, 7.24], [1.03, 7.45, 2.84], [9.27, 9.06, 0.06], [7.41, 3.97, 3.13], [5.19, 0.64, 1.67], [2.0, 3.65, 8.69], [4.42, 2.82, 8.9], [4.75, 0.5, 9.85], [2.64, 7.74, 7.85], [8.0, 8.67, 8.77], [1.13, 1.26, 1.2], [9.03, 5.0, 7.62], [5.88, 2.75, 0.3], [0.39, 5.38, 1.48], [6.16, 10.17, 5.39], [7.24, 6.45, 8.1], [1.39, 1.14, 5.28], [8.49, 5.02, 1.1], [10.49, 9.69, 5.31], [1.51, 3.5, 0.47], [3.01, 10.36, 0.91], [10.56, 3.1, 4.39], [9.29, 7.51, 6.82], [8.85, 2.63, 8.17], [3.5, 2.18, 0.86], [9.81, 1.36, 5.97], [8.97, 0.27, 9.04], [5.56, 5.23, 9.23], [7.6, 6.83, 2.8], [2.89, 8.04, 1.53], [6.83, 9.49, 2.54], [4.01, 3.86, 6.83], [9.64, 7.22, 1.49], [2.81, 9.09, 9.7], [9.42, 0.48, 1.16]], "Ta": [[5.05, 6.15, 6.37], [2.32, 1.17, 9.55], [2.93, 0.87, 3.06], [7.1, 10.7, 0.0], [7.07, 7.29, 0.1], [7.72, 5.93, 5.33], [8.39, 0.71, 4.02], [9.93, 2.93, 1.88], [3.16, 5.43, 2.0], [0.67, 6.05, 8.06]]}}, "density": {"method": "The volume that VASP's r²SCAN gave after the learned potential's quench.", "known_error": "Against 31 measured amorphous metals it was 3% high on average, and its root-mean-square error in a change was 9%.", "g_per_cm3": 9.05}}